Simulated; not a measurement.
{"material": "amorphous BeSrO₂ on 4H-SiC", "family": "amorphous insulators on GaN and silicon carbide", "design": {"channel": "4H-SiC", "host": "Sr", "guest": "Be", "share": 0.5, "nitrogen": 0}, "what": "one periodic stack of amorphous BeSrO₂ and 4H-SiC(0001), with two interfaces", "formula": "Be28Sr28C120H24O68Si120", "method": "Quenched from the melt with the learned potential PET-MAD, and partly relaxed in r²SCAN with the channel's inner planes held. The barriers use this stack's line-up, HSE06 edges for the channel, and dielectric-dependent PBE0 edges for the vibrating glass. The channel is two mirrored halves, whose backs are capped with hydrogen and face each other across a gap.", "check_against_measurements": {"summary": "Barriers for holes were compared with 18 photoemission values from three groups, mostly of simple oxides on GaN. A change of insulator within one group's values was 0.63 eV off, against 1.03 eV for predicting no change, but among the metal oxides alone it was hardly better than predicting no change. Barriers for electrons failed the same check (1.6 eV off, no better than no change), and oxynitrides, the interface's own dipole and the other properties are unchecked.", "properties": {"barrier for holes": {"bar": "missed, with an error in a change of 0.63 eV, where 0.5 was allowed and predicting no change gives 1.03", "least_change_taken_as_resolved": "0.65 eV"}}, "failed": {"barrier for electrons": "an error in a change of 1.63 eV, against a bar of 0.50 and 1.60 for predicting no change"}}, "known_limit": "Against 12 measured cases on GaN and SiC, ten of this method's conduction edges were within about 0.8 eV, as often high as low. MgO's was about 3 eV too low, and that of an oxide of Al and Ti 1.5 eV too high. So a change in the barrier for electrons between insulators was no better than predicting none.", "caveats": ["By our own rule, a cell is partly crystallised if its cations' strongest Bragg peak is over half a perfect crystal's. Glassy ones have 0.15 to 0.4 of it, and some lie between.", "The hybrid's gaps of these glasses can miss those of real films by about 2 eV either way. Silica's is 9.9 eV against a measured 8.9 (Afanas'ev and Stesmans, 2000), and MgO's barriers on GaN are 2.3 eV for holes and 0.1 for electrons, against a measured 1.2 and 2.8 (Supardan and colleagues, 2019)."], "quench_ps": 13.8, "partly_crystallised": false, "strongest_bragg_peak_of_the_cations": 0.148, "barriers_ev": {"electrons": -0.079, "holes": 2.585}, "r2scan_gap_at_one_k_point_ev": 0.35, "largest_force_left_ev_angstrom": 0.243, "structure_from_learned_potential": {"lattice_angstrom": [[9.228, 5.328, 0.0], [-9.228, 5.328, 0.0], [0.0, 0.0, 47.899]], "sites_fractional": [["Si", 0.998, 0.4998, 0.5709], ["Si", 0.1676, 0.8362, 0.572], ["Si", 0.9988, 0.0021, 0.573], ["Si", 0.1644, 0.3396, 0.5733], ["Si", 0.3281, 0.6643, 0.5715], ["Si", 0.3322, 0.1707, 0.5727], ["Si", 0.4896, 0.4987, 0.5707], ["Si", 0.67, 0.8357, 0.5725], ["Si", 0.5013, 0.0051, 0.5723], ["Si", 0.6656, 0.34, 0.5739], ["Si", 0.8344, 0.6697, 0.5735], ["Si", 0.8376, 0.1728, 0.573], ["C", 0.165, 0.6697, 0.5588], ["C", 0.3342, 0.0036, 0.5589], ["C", 0.1655, 0.171, 0.5605], ["C", 0.3271, 0.5005, 0.5573], ["C", 0.5004, 0.8355, 0.5605], ["C", 0.4978, 0.3347, 0.5591], ["C", 0.6648, 0.6666, 0.5597], ["C", 0.8335, 0.003, 0.5593], ["C", 0.6679, 0.171, 0.5603], ["C", 0.8321, 0.503, 0.5592], ["C", 0.0008, 0.8365, 0.5596], ["C", 0.0002, 0.3349, 0.5581], ["Si", 0.1662, 0.6672, 0.5195], ["Si", 0.3335, 0.0008, 0.5196], ["Si", 0.1664, 0.1677, 0.5202], ["Si", 0.3315, 0.4995, 0.519], ["Si", 0.5003, 0.8338, 0.5201], ["Si", 0.4997, 0.3332, 0.5198], ["Si", 0.6666, 0.6666, 0.52], ["Si", 0.8335, 0.0007, 0.5199], ["Si", 0.6671, 0.1677, 0.5202], ["Si", 0.8326, 0.5004, 0.5199], ["Si", 0.0, 0.8337, 0.52], ["Si", 0.0003, 0.3333, 0.5194], ["C", 0.1667, 0.5, 0.5065], ["C", 0.3333, 0.8333, 0.5065], ["C", 0.1667, 1.0, 0.5065], ["C", 0.3333, 0.3333, 0.5065], ["C", 0.5, 0.6667, 0.5065], ["C", 0.5, 0.1667, 0.5065], ["C", 0.6667, 0.5, 0.5065], ["C", 0.8333, 0.8333, 0.5065], ["C", 0.6667, 1.0, 0.5065], ["C", 0.8333, 0.3333, 0.5065], ["C", 0.0, 0.6667, 0.5065], ["C", 0.0, 0.1667, 0.5065], ["Si", 0.1667, 0.5, 0.467], ["Si", 0.3333, 0.8333, 0.467], ["Si", 0.1667, 1.0, 0.467], ["Si", 0.3333, 0.3333, 0.467], ["Si", 0.5, 0.6667, 0.467], ["Si", 0.5, 0.1667, 0.467], ["Si", 0.6667, 0.5, 0.467], ["Si", 0.8333, 0.8333, 0.467], ["Si", 0.6667, 1.0, 0.467], ["Si", 0.8333, 0.3333, 0.467], ["Si", 0.0, 0.6667, 0.467], ["Si", 0.0, 0.1667, 0.467], ["C", 0.1667, 0.6667, 0.4538], ["C", 0.3333, 0.0, 0.4538], ["C", 0.1667, 0.1667, 0.4538], ["C", 0.3333, 0.5, 0.4538], ["C", 0.5, 0.8333, 0.4538], ["C", 0.5, 0.3333, 0.4538], ["C", 0.6667, 0.6667, 0.4538], ["C", 0.8333, 0.0, 0.4538], ["C", 0.6667, 0.1667, 0.4538], ["C", 0.8333, 0.5, 0.4538], ["C", 0.0, 0.8333, 0.4538], ["C", 0.0, 0.3333, 0.4538], ["Si", 0.1667, 0.6667, 0.4144], ["Si", 0.3333, 0.0, 0.4144], ["Si", 0.1667, 0.1667, 0.4144], ["Si", 0.3333, 0.5, 0.4144], ["Si", 0.5, 0.8333, 0.4144], ["Si", 0.5, 0.3333, 0.4144], ["Si", 0.6667, 0.6667, 0.4144], ["Si", 0.8333, 0.0, 0.4144], ["Si", 0.6667, 0.1667, 0.4144], ["Si", 0.8333, 0.5, 0.4144], ["Si", 0.0, 0.8333, 0.4144], ["Si", 0.0, 0.3333, 0.4144], ["C", 1.0, 0.5, 0.4014], ["C", 0.1667, 0.8333, 0.4014], ["C", 0.0, 0.0, 0.4014], ["C", 0.1667, 0.3333, 0.4014], ["C", 0.3333, 0.6667, 0.4014], ["C", 0.3333, 0.1667, 0.4014], ["C", 0.5, 0.5, 0.4014], ["C", 0.6667, 0.8333, 0.4014], ["C", 0.5, 1.0, 0.4014], ["C", 0.6667, 0.3333, 0.4014], ["C", 0.8333, 0.6667, 0.4014], ["C", 0.8333, 0.1667, 0.4014], ["Si", 1.0, 0.5, 0.3619], ["Si", 0.1667, 0.8333, 0.3619], ["Si", 0.0, 0.0, 0.3619], ["Si", 0.1667, 0.3333, 0.3619], ["Si", 0.3333, 0.6667, 0.3619], ["Si", 0.3333, 0.1667, 0.3619], ["Si", 0.5, 0.5, 0.3619], ["Si", 0.6667, 0.8333, 0.3619], ["Si", 0.5, 1.0, 0.3619], ["Si", 0.6667, 0.3333, 0.3619], ["Si", 0.8333, 0.6667, 0.3619], ["Si", 0.8333, 0.1667, 0.3619], ["C", 0.1667, 0.6667, 0.3487], ["C", 0.3333, 0.0, 0.3487], ["C", 0.1667, 0.1667, 0.3487], ["C", 0.3333, 0.5, 0.3487], ["C", 0.5, 0.8333, 0.3487], ["C", 0.5, 0.3333, 0.3487], ["C", 0.6667, 0.6667, 0.3487], ["C", 0.8333, 0.0, 0.3487], ["C", 0.6667, 0.1667, 0.3487], ["C", 0.8333, 0.5, 0.3487], ["C", 0.0, 0.8333, 0.3487], ["C", 0.0, 0.3333, 0.3487], ["H", 0.1667, 0.6667, 0.3264], ["H", 0.3333, 0.0, 0.3264], ["H", 0.1667, 0.1667, 0.3264], ["H", 0.3333, 0.5, 0.3264], ["H", 0.5, 0.8333, 0.3264], ["H", 0.5, 0.3333, 0.3264], ["H", 0.6667, 0.6667, 0.3264], ["H", 0.8333, 0.0, 0.3264], ["H", 0.6667, 0.1667, 0.3264], ["H", 0.8333, 0.5, 0.3264], ["H", 0.0, 0.8333, 0.3264], ["H", 0.0, 0.3333, 0.3264], ["Si", 0.0087, 0.5031, 0.9983], ["Si", 0.1714, 0.8381, 0.9998], ["Si", 0.9972, 0.0028, 0.9997], ["Si", 0.1685, 0.3336, 0.9984], ["Si", 0.3341, 0.6689, 0.0004], ["Si", 0.3336, 0.1633, 0.0003], ["Si", 0.5027, 0.5021, 0.9981], ["Si", 0.6676, 0.8351, 0.9998], ["Si", 0.4989, 0.001, 0.0], ["Si", 0.668, 0.3358, 0.0079], ["Si", 0.8396, 0.6749, 0.9987], ["Si", 0.8331, 0.1639, 0.001], ["C", 0.167, 0.6689, 0.0134], ["C", 0.3366, 0.0012, 0.0143], ["C", 0.1681, 0.1672, 0.0126], ["C", 0.3355, 0.501, 0.0125], ["C", 0.5013, 0.8363, 0.013], ["C", 0.4998, 0.334, 0.0133], ["C", 0.6689, 0.6678, 0.0123], ["C", 0.8325, 0.0004, 0.0145], ["C", 0.667, 0.1673, 0.0135], ["C", 0.8378, 0.503, 0.0116], ["C", 0.0037, 0.838, 0.013], ["C", 0.0001, 0.3332, 0.0124], ["Si", 0.1667, 0.6669, 0.0524], ["Si", 0.3333, 0.9994, 0.0529], ["Si", 0.1665, 0.1665, 0.0521], ["Si", 0.3338, 0.5002, 0.0519], ["Si", 0.4999, 0.8335, 0.0524], ["Si", 0.499, 0.3336, 0.0533], ["Si", 0.6669, 0.6673, 0.0519], ["Si", 0.8336, 0.9999, 0.053], ["Si", 0.6664, 0.1658, 0.0535], ["Si", 0.8352, 0.5015, 0.0528], ["Si", 0.0006, 0.8346, 0.0522], ["Si", 0.0009, 0.3335, 0.0521], ["C", 0.1667, 0.5, 0.0656], ["C", 0.3333, 0.8333, 0.0656], ["C", 0.1667, 1.0, 0.0656], ["C", 0.3333, 0.3333, 0.0656], ["C", 0.5, 0.6667, 0.0656], ["C", 0.5, 0.1667, 0.0656], ["C", 0.6667, 0.5, 0.0656], ["C", 0.8333, 0.8333, 0.0656], ["C", 0.6667, 1.0, 0.0656], ["C", 0.8333, 0.3333, 0.0656], ["C", 0.0, 0.6667, 0.0656], ["C", 0.0, 0.1667, 0.0656], ["Si", 0.1667, 0.5, 0.1051], ["Si", 0.3333, 0.8333, 0.1051], ["Si", 0.1667, 1.0, 0.1051], ["Si", 0.3333, 0.3333, 0.1051], ["Si", 0.5, 0.6667, 0.1051], ["Si", 0.5, 0.1667, 0.1051], ["Si", 0.6667, 0.5, 0.1051], ["Si", 0.8333, 0.8333, 0.1051], ["Si", 0.6667, 1.0, 0.1051], ["Si", 0.8333, 0.3333, 0.1051], ["Si", 0.0, 0.6667, 0.1051], ["Si", 0.0, 0.1667, 0.1051], ["C", 0.1667, 0.6667, 0.1183], ["C", 0.3333, 0.0, 0.1183], ["C", 0.1667, 0.1667, 0.1183], ["C", 0.3333, 0.5, 0.1183], ["C", 0.5, 0.8333, 0.1183], ["C", 0.5, 0.3333, 0.1183], ["C", 0.6667, 0.6667, 0.1183], ["C", 0.8333, 0.0, 0.1183], ["C", 0.6667, 0.1667, 0.1183], ["C", 0.8333, 0.5, 0.1183], ["C", 0.0, 0.8333, 0.1183], ["C", 0.0, 0.3333, 0.1183], ["Si", 0.1667, 0.6667, 0.1577], ["Si", 0.3333, 0.0, 0.1577], ["Si", 0.1667, 0.1667, 0.1577], ["Si", 0.3333, 0.5, 0.1577], ["Si", 0.5, 0.8333, 0.1577], ["Si", 0.5, 0.3333, 0.1577], ["Si", 0.6667, 0.6667, 0.1577], ["Si", 0.8333, 0.0, 0.1577], ["Si", 0.6667, 0.1667, 0.1577], ["Si", 0.8333, 0.5, 0.1577], ["Si", 0.0, 0.8333, 0.1577], ["Si", 0.0, 0.3333, 0.1577], ["C", 1.0, 0.5, 0.1707], ["C", 0.1667, 0.8333, 0.1707], ["C", 0.0, 0.0, 0.1707], ["C", 0.1667, 0.3333, 0.1707], ["C", 0.3333, 0.6667, 0.1707], ["C", 0.3333, 0.1667, 0.1707], ["C", 0.5, 0.5, 0.1707], ["C", 0.6667, 0.8333, 0.1707], ["C", 0.5, 1.0, 0.1707], ["C", 0.6667, 0.3333, 0.1707], ["C", 0.8333, 0.6667, 0.1707], ["C", 0.8333, 0.1667, 0.1707], ["Si", 1.0, 0.5, 0.2103], ["Si", 0.1667, 0.8333, 0.2103], ["Si", 0.0, 0.0, 0.2103], ["Si", 0.1667, 0.3333, 0.2103], ["Si", 0.3333, 0.6667, 0.2103], ["Si", 0.3333, 0.1667, 0.2103], ["Si", 0.5, 0.5, 0.2103], ["Si", 0.6667, 0.8333, 0.2103], ["Si", 0.5, 1.0, 0.2103], ["Si", 0.6667, 0.3333, 0.2103], ["Si", 0.8333, 0.6667, 0.2103], ["Si", 0.8333, 0.1667, 0.2103], ["C", 0.1667, 0.6667, 0.2234], ["C", 0.3333, 0.0, 0.2234], ["C", 0.1667, 0.1667, 0.2234], ["C", 0.3333, 0.5, 0.2234], ["C", 0.5, 0.8333, 0.2234], ["C", 0.5, 0.3333, 0.2234], ["C", 0.6667, 0.6667, 0.2234], ["C", 0.8333, 0.0, 0.2234], ["C", 0.6667, 0.1667, 0.2234], ["C", 0.8333, 0.5, 0.2234], ["C", 0.0, 0.8333, 0.2234], ["C", 0.0, 0.3333, 0.2234], ["H", 0.1667, 0.6667, 0.2458], ["H", 0.3333, 0.0, 0.2458], ["H", 0.1667, 0.1667, 0.2458], ["H", 0.3333, 0.5, 0.2458], ["H", 0.5, 0.8333, 0.2458], ["H", 0.5, 0.3333, 0.2458], ["H", 0.6667, 0.6667, 0.2458], ["H", 0.8333, 0.0, 0.2458], ["H", 0.6667, 0.1667, 0.2458], ["H", 0.8333, 0.5, 0.2458], ["H", 0.0, 0.8333, 0.2458], ["H", 0.0, 0.3333, 0.2458], ["O", 0.6239, 0.4641, 0.7854], ["O", 0.9697, 0.0036, 0.9662], ["O", 0.0636, 0.3492, 0.7316], ["O", 0.1928, 0.8546, 0.6067], ["Sr", 0.8795, 0.5401, 0.7765], ["Sr", 0.2168, 0.1518, 0.855], ["Sr", 0.0198, 0.6592, 0.6373], ["Be", 0.8389, 0.9062, 0.6221], ["O", 0.1094, 0.1735, 0.6957], ["O", 0.8117, 0.9907, 0.9206], ["O", 0.1197, 0.2008, 0.8951], ["O", 0.8585, 0.194, 0.6068], ["O", 0.8621, 0.9757, 0.8697], ["O", 0.2437, 0.9999, 0.7841], ["Be", 0.4608, 0.4233, 0.7823], ["O", 0.5314, 0.4629, 0.8981], ["Be", 0.9903, 0.3522, 0.6204], ["Sr", 0.6312, 0.5291, 0.6349], ["O", 0.8385, 0.9155, 0.6547], ["O", 0.9115, 0.6605, 0.8228], ["O", 0.2109, 0.5494, 0.9198], ["O", 0.4224, 0.7695, 0.7341], ["O", 0.3955, 0.5609, 0.6509], ["Be", 0.8868, 0.7758, 0.8088], ["Sr", 0.2951, 0.4891, 0.8793], ["O", 0.8141, 0.5792, 0.7204], ["O", 0.3027, 0.0038, 0.9203], ["Sr", 0.0927, 0.1249, 0.778], ["Be", 0.8372, 0.8124, 0.6796], ["Sr", 0.2209, 0.542, 0.7638], ["Sr", 0.3986, 0.882, 0.7752], ["O", 0.6914, 0.8004, 0.6963], ["O", 0.3395, 0.1471, 0.6784], ["Be", 0.3323, 0.006, 0.6093], ["O", 0.3234, 0.1457, 0.6071], ["O", 0.8586, 0.681, 0.9656], ["Be", 0.8979, 0.9731, 0.8382], ["O", 0.6875, 0.3068, 0.8391], ["O", 0.4519, 0.4853, 0.6037], ["Be", 0.9581, 0.1365, 0.8842], ["Sr", 0.02, 0.8667, 0.9325], ["O", 0.8024, 0.1384, 0.967], ["O", 0.3939, 0.5193, 0.7901], ["O", 0.0, 0.4885, 0.6044], ["O", 0.5073, 0.0237, 0.9651], ["O", 0.4541, 0.0827, 0.746], ["O", 0.9717, 0.8669, 0.7031], ["O", 0.3289, 0.6743, 0.9669], ["Be", 0.4059, 0.9595, 0.8539], ["O", 0.1626, 0.3557, 0.6086], ["O", 0.6737, 0.8496, 0.9662], ["O", 0.5368, 0.7096, 0.8855], ["O", 0.9578, 0.8263, 0.7789], ["Sr", 0.6446, 0.0194, 0.7228], ["O", 0.4798, 0.9655, 0.8824], ["Be", 0.4671, 0.2976, 0.6848], ["Sr", 0.6594, 0.5173, 0.8402], ["Sr", 0.3197, 0.3022, 0.9325], ["Sr", 0.2771, 0.9226, 0.705], ["O", 0.1958, 0.8637, 0.9664], ["O", 0.6608, 0.351, 0.6074], ["Sr", 0.6991, 0.4964, 0.9358], ["Sr", 0.7881, 0.7887, 0.7418], ["Sr", 0.1541, 0.7216, 0.8317], ["O", 0.4457, 0.9368, 0.8251], ["O", 0.7873, 0.2775, 0.7374], ["Be", 0.3311, 0.0095, 0.9524], ["Sr", 0.4898, 0.8072, 0.9284], ["Sr", 0.951, 0.4301, 0.6967], ["O", 0.1438, 0.7195, 0.7791], ["O", 0.6342, 0.3787, 0.6803], ["O", 0.5079, 0.4845, 0.965], ["O", 0.9553, 0.3631, 0.6518], ["O", 0.7923, 0.8322, 0.8221], ["O", 0.2242, 0.5316, 0.8321], ["O", 0.4105, 0.3614, 0.7078], ["O", 0.9093, 0.2489, 0.8795], ["O", 0.0171, 0.1151, 0.8259], ["O", 0.2055, 0.0766, 0.7311], ["Be", 0.3379, 0.9687, 0.8927], ["O", 0.0329, 0.5119, 0.9647], ["Be", 0.9524, 0.71, 0.6985], ["Sr", 0.4304, 0.5968, 0.6987], ["O", 0.3807, 0.3914, 0.838], ["Be", 0.614, 0.6291, 0.8958], ["Be", 0.0322, 0.2052, 0.7193], ["O", 0.7781, 0.7288, 0.9037], ["Be", 0.7404, 0.5321, 0.6912], ["O", 0.9333, 0.0576, 0.735], ["Be", 0.1142, 0.8487, 0.7789], ["Be", 0.9273, 0.3119, 0.7519], ["Be", 0.1897, 0.5776, 0.9497], ["Be", 0.7976, 0.8832, 0.8976], ["Sr", 0.5924, 0.3412, 0.7375], ["O", 0.8265, 0.6593, 0.6713], ["O", 0.3202, 0.6451, 0.6052], ["Be", 0.3296, 0.4785, 0.8199], ["O", 0.8419, 0.6797, 0.6074], ["Sr", 0.506, 0.1963, 0.8049], ["Sr", 0.1502, 0.1682, 0.6428], ["O", 0.9863, 0.9964, 0.6073], ["Sr", 0.9801, 0.307, 0.9301], ["Sr", 0.9517, 0.3134, 0.8305], ["Sr", 0.6767, 0.2162, 0.885], ["Be", 0.3333, 0.5133, 0.6198], ["Be", 0.3207, 0.1083, 0.7566], ["O", 0.0817, 0.6899, 0.691], ["Sr", 0.6953, 0.2067, 0.6406], ["Be", 0.7231, 0.9208, 0.674], ["O", 0.4823, 0.0082, 0.6074], ["O", 0.369, 0.267, 0.7706], ["Be", 0.6662, 0.1485, 0.954], ["O", 0.3418, 0.1515, 0.9668], ["O", 0.7039, 0.2694, 0.9344], ["O", 0.6876, 0.8432, 0.6071], ["O", 0.2607, 0.9486, 0.8632], ["Sr", 0.5991, 0.85, 0.8463], ["Be", 0.8165, 0.9821, 0.9529], ["Sr", 0.4895, 0.814, 0.6351], ["Be", 0.2683, 0.2012, 0.7045], ["O", 0.1639, 0.3306, 0.9651], ["O", 0.6365, 0.998, 0.6731], ["O", 0.973, 0.3671, 0.7815], ["Be", 0.0492, 0.0241, 0.7154]]}, "structure_after_r2scan": {"lattice_angstrom": [[9.228, 5.328, 0.0], [-9.228, 5.328, 0.0], [0.0, 0.0, 47.899]], "sites_fractional": [["Si", 0.9973, 0.4963, 0.5709], ["Si", 0.1663, 0.8333, 0.5718], ["Si", 0.9973, 0.9986, 0.5726], ["Si", 0.1641, 0.336, 0.5726], ["Si", 0.3267, 0.6607, 0.5716], ["Si", 0.3315, 0.168, 0.5726], ["Si", 0.4903, 0.4974, 0.5706], ["Si", 0.6693, 0.8327, 0.5723], ["Si", 0.5003, 0.0018, 0.5722], ["Si", 0.6656, 0.3367, 0.574], ["Si", 0.833, 0.6698, 0.5731], ["Si", 0.8371, 0.1692, 0.5722], ["C", 0.164, 0.6668, 0.5589], ["C", 0.3334, 0.0011, 0.5589], ["C", 0.1647, 0.1678, 0.5604], ["C", 0.3274, 0.4983, 0.5573], ["C", 0.499, 0.8326, 0.5606], ["C", 0.498, 0.3328, 0.5594], ["C", 0.6641, 0.6644, 0.5592], ["C", 0.8327, 0.0004, 0.5589], ["C", 0.6671, 0.1684, 0.5603], ["C", 0.8319, 0.5021, 0.5598], ["C", 0.0001, 0.8339, 0.5592], ["C", 0.9999, 0.3328, 0.5578], ["Si", 0.166, 0.6667, 0.5195], ["Si", 0.3334, 0.0003, 0.5196], ["Si", 0.1662, 0.1671, 0.5202], ["Si", 0.3316, 0.4992, 0.5189], ["Si", 0.5001, 0.8332, 0.5201], ["Si", 0.4997, 0.3328, 0.5199], ["Si", 0.6665, 0.6661, 0.5198], ["Si", 0.8333, 0.0002, 0.5197], ["Si", 0.6668, 0.1671, 0.5202], ["Si", 0.8326, 0.5005, 0.5201], ["Si", 0.9999, 0.8331, 0.5198], ["Si", 0.0004, 0.333, 0.5192], ["C", 0.1667, 0.5, 0.5065], ["C", 0.3333, 0.8333, 0.5065], ["C", 0.1667, 1.0, 0.5065], ["C", 0.3333, 0.3333, 0.5065], ["C", 0.5, 0.6667, 0.5065], ["C", 0.5, 0.1667, 0.5065], ["C", 0.6667, 0.5, 0.5065], ["C", 0.8333, 0.8333, 0.5065], ["C", 0.6667, 1.0, 0.5065], ["C", 0.8333, 0.3333, 0.5065], ["C", 0.0, 0.6667, 0.5065], ["C", 0.0, 0.1667, 0.5065], ["Si", 0.1667, 0.5, 0.467], ["Si", 0.3333, 0.8333, 0.467], ["Si", 0.1667, 1.0, 0.467], ["Si", 0.3333, 0.3333, 0.467], ["Si", 0.5, 0.6667, 0.467], ["Si", 0.5, 0.1667, 0.467], ["Si", 0.6667, 0.5, 0.467], ["Si", 0.8333, 0.8333, 0.467], ["Si", 0.6667, 1.0, 0.467], ["Si", 0.8333, 0.3333, 0.467], ["Si", 0.0, 0.6667, 0.467], ["Si", 0.0, 0.1667, 0.467], ["C", 0.1667, 0.6667, 0.4538], ["C", 0.3333, 0.0, 0.4538], ["C", 0.1667, 0.1667, 0.4538], ["C", 0.3333, 0.5, 0.4538], ["C", 0.5, 0.8333, 0.4538], ["C", 0.5, 0.3333, 0.4538], ["C", 0.6667, 0.6667, 0.4538], ["C", 0.8333, 0.0, 0.4538], ["C", 0.6667, 0.1667, 0.4538], ["C", 0.8333, 0.5, 0.4538], ["C", 0.0, 0.8333, 0.4538], ["C", 0.0, 0.3333, 0.4538], ["Si", 0.1667, 0.6667, 0.4144], ["Si", 0.3333, 0.0, 0.4144], ["Si", 0.1667, 0.1667, 0.4144], ["Si", 0.3333, 0.5, 0.4144], ["Si", 0.5, 0.8333, 0.4144], ["Si", 0.5, 0.3333, 0.4144], ["Si", 0.6667, 0.6667, 0.4144], ["Si", 0.8333, 0.0, 0.4144], ["Si", 0.6667, 0.1667, 0.4144], ["Si", 0.8333, 0.5, 0.4144], ["Si", 0.0, 0.8333, 0.4144], ["Si", 0.0, 0.3333, 0.4144], ["C", 1.0, 0.5, 0.4014], ["C", 0.1667, 0.8333, 0.4014], ["C", 0.0, 0.0, 0.4014], ["C", 0.1667, 0.3333, 0.4014], ["C", 0.3333, 0.6667, 0.4014], ["C", 0.3333, 0.1667, 0.4014], ["C", 0.5, 0.5, 0.4014], ["C", 0.6667, 0.8333, 0.4014], ["C", 0.5, 1.0, 0.4014], ["C", 0.6667, 0.3333, 0.4014], ["C", 0.8333, 0.6667, 0.4014], ["C", 0.8333, 0.1667, 0.4014], ["Si", 1.0, 0.5, 0.3619], ["Si", 0.1667, 0.8333, 0.3619], ["Si", 0.0, 0.0, 0.3619], ["Si", 0.1667, 0.3333, 0.3619], ["Si", 0.3333, 0.6667, 0.3619], ["Si", 0.3333, 0.1667, 0.3619], ["Si", 0.5, 0.5, 0.3619], ["Si", 0.6667, 0.8333, 0.3619], ["Si", 0.5, 1.0, 0.3619], ["Si", 0.6667, 0.3333, 0.3619], ["Si", 0.8333, 0.6667, 0.3619], ["Si", 0.8333, 0.1667, 0.3619], ["C", 0.1667, 0.6667, 0.3487], ["C", 0.3333, 0.0, 0.3487], ["C", 0.1667, 0.1667, 0.3487], ["C", 0.3333, 0.5, 0.3487], ["C", 0.5, 0.8333, 0.3487], ["C", 0.5, 0.3333, 0.3487], ["C", 0.6667, 0.6667, 0.3487], ["C", 0.8333, 0.0, 0.3487], ["C", 0.6667, 0.1667, 0.3487], ["C", 0.8333, 0.5, 0.3487], ["C", 0.0, 0.8333, 0.3487], ["C", 0.0, 0.3333, 0.3487], ["H", 0.1667, 0.6667, 0.3264], ["H", 0.3333, 0.0, 0.3264], ["H", 0.1667, 0.1667, 0.3264], ["H", 0.3333, 0.5, 0.3264], ["H", 0.5, 0.8333, 0.3264], ["H", 0.5, 0.3333, 0.3264], ["H", 0.6667, 0.6667, 0.3264], ["H", 0.8333, 0.0, 0.3264], ["H", 0.6667, 0.1667, 0.3264], ["H", 0.8333, 0.5, 0.3264], ["H", 0.0, 0.8333, 0.3264], ["H", 0.0, 0.3333, 0.3264], ["Si", 0.0088, 0.5029, 0.9982], ["Si", 0.1729, 0.8374, 0.9999], ["Si", 0.9991, 0.0015, 0.9996], ["Si", 0.1674, 0.3337, 0.9984], ["Si", 0.3342, 0.6672, 0.0001], ["Si", 0.3348, 0.1631, 0.0006], ["Si", 0.5011, 0.5011, 0.9985], ["Si", 0.6692, 0.8341, 0.9993], ["Si", 0.4991, 0.9995, 0.9997], ["Si", 0.6684, 0.3347, 0.0079], ["Si", 0.8389, 0.6725, 0.9992], ["Si", 0.8346, 0.1629, 0.0004], ["C", 0.1682, 0.6685, 0.0132], ["C", 0.3374, 0.0006, 0.0142], ["C", 0.1689, 0.1673, 0.0123], ["C", 0.3347, 0.5002, 0.0126], ["C", 0.5022, 0.8349, 0.0124], ["C", 0.5005, 0.3336, 0.0134], ["C", 0.6686, 0.6671, 0.0123], ["C", 0.8337, 0.9996, 0.014], ["C", 0.6678, 0.166, 0.0129], ["C", 0.8383, 0.5018, 0.0118], ["C", 0.0045, 0.8368, 0.0128], ["C", 0.9997, 0.3327, 0.0122], ["Si", 0.1668, 0.6667, 0.0523], ["Si", 0.3335, 0.9992, 0.0529], ["Si", 0.1665, 0.1664, 0.052], ["Si", 0.3336, 0.5001, 0.052], ["Si", 0.4998, 0.8332, 0.0521], ["Si", 0.4992, 0.3335, 0.0533], ["Si", 0.6668, 0.6673, 0.0519], ["Si", 0.8339, 0.9998, 0.0527], ["Si", 0.6665, 0.1656, 0.0534], ["Si", 0.835, 0.5009, 0.0529], ["Si", 0.0008, 0.8345, 0.0521], ["Si", 0.0006, 0.3332, 0.052], ["C", 0.1667, 0.5, 0.0656], ["C", 0.3333, 0.8333, 0.0656], ["C", 0.1667, 1.0, 0.0656], ["C", 0.3333, 0.3333, 0.0656], ["C", 0.5, 0.6667, 0.0656], ["C", 0.5, 0.1667, 0.0656], ["C", 0.6667, 0.5, 0.0656], ["C", 0.8333, 0.8333, 0.0656], ["C", 0.6667, 1.0, 0.0656], ["C", 0.8333, 0.3333, 0.0656], ["C", 0.0, 0.6667, 0.0656], ["C", 0.0, 0.1667, 0.0656], ["Si", 0.1667, 0.5, 0.1051], ["Si", 0.3333, 0.8333, 0.1051], ["Si", 0.1667, 1.0, 0.1051], ["Si", 0.3333, 0.3333, 0.1051], ["Si", 0.5, 0.6667, 0.1051], ["Si", 0.5, 0.1667, 0.1051], ["Si", 0.6667, 0.5, 0.1051], ["Si", 0.8333, 0.8333, 0.1051], ["Si", 0.6667, 1.0, 0.1051], ["Si", 0.8333, 0.3333, 0.1051], ["Si", 0.0, 0.6667, 0.1051], ["Si", 0.0, 0.1667, 0.1051], ["C", 0.1667, 0.6667, 0.1183], ["C", 0.3333, 0.0, 0.1183], ["C", 0.1667, 0.1667, 0.1183], ["C", 0.3333, 0.5, 0.1183], ["C", 0.5, 0.8333, 0.1183], ["C", 0.5, 0.3333, 0.1183], ["C", 0.6667, 0.6667, 0.1183], ["C", 0.8333, 0.0, 0.1183], ["C", 0.6667, 0.1667, 0.1183], ["C", 0.8333, 0.5, 0.1183], ["C", 0.0, 0.8333, 0.1183], ["C", 0.0, 0.3333, 0.1183], ["Si", 0.1667, 0.6667, 0.1577], ["Si", 0.3333, 0.0, 0.1577], ["Si", 0.1667, 0.1667, 0.1577], ["Si", 0.3333, 0.5, 0.1577], ["Si", 0.5, 0.8333, 0.1577], ["Si", 0.5, 0.3333, 0.1577], ["Si", 0.6667, 0.6667, 0.1577], ["Si", 0.8333, 0.0, 0.1577], ["Si", 0.6667, 0.1667, 0.1577], ["Si", 0.8333, 0.5, 0.1577], ["Si", 0.0, 0.8333, 0.1577], ["Si", 0.0, 0.3333, 0.1577], ["C", 1.0, 0.5, 0.1707], ["C", 0.1667, 0.8333, 0.1707], ["C", 0.0, 0.0, 0.1707], ["C", 0.1667, 0.3333, 0.1707], ["C", 0.3333, 0.6667, 0.1707], ["C", 0.3333, 0.1667, 0.1707], ["C", 0.5, 0.5, 0.1707], ["C", 0.6667, 0.8333, 0.1707], ["C", 0.5, 1.0, 0.1707], ["C", 0.6667, 0.3333, 0.1707], ["C", 0.8333, 0.6667, 0.1707], ["C", 0.8333, 0.1667, 0.1707], ["Si", 1.0, 0.5, 0.2103], ["Si", 0.1667, 0.8333, 0.2103], ["Si", 0.0, 0.0, 0.2103], ["Si", 0.1667, 0.3333, 0.2103], ["Si", 0.3333, 0.6667, 0.2103], ["Si", 0.3333, 0.1667, 0.2103], ["Si", 0.5, 0.5, 0.2103], ["Si", 0.6667, 0.8333, 0.2103], ["Si", 0.5, 1.0, 0.2103], ["Si", 0.6667, 0.3333, 0.2103], ["Si", 0.8333, 0.6667, 0.2103], ["Si", 0.8333, 0.1667, 0.2103], ["C", 0.1667, 0.6667, 0.2234], ["C", 0.3333, 0.0, 0.2234], ["C", 0.1667, 0.1667, 0.2234], ["C", 0.3333, 0.5, 0.2234], ["C", 0.5, 0.8333, 0.2234], ["C", 0.5, 0.3333, 0.2234], ["C", 0.6667, 0.6667, 0.2234], ["C", 0.8333, 0.0, 0.2234], ["C", 0.6667, 0.1667, 0.2234], ["C", 0.8333, 0.5, 0.2234], ["C", 0.0, 0.8333, 0.2234], ["C", 0.0, 0.3333, 0.2234], ["H", 0.1667, 0.6667, 0.2458], ["H", 0.3333, 0.0, 0.2458], ["H", 0.1667, 0.1667, 0.2458], ["H", 0.3333, 0.5, 0.2458], ["H", 0.5, 0.8333, 0.2458], ["H", 0.5, 0.3333, 0.2458], ["H", 0.6667, 0.6667, 0.2458], ["H", 0.8333, 0.0, 0.2458], ["H", 0.6667, 0.1667, 0.2458], ["H", 0.8333, 0.5, 0.2458], ["H", 0.0, 0.8333, 0.2458], ["H", 0.0, 0.3333, 0.2458], ["O", 0.634, 0.4812, 0.7759], ["O", 0.9758, 0.9996, 0.9658], ["O", 0.0676, 0.3087, 0.7341], ["O", 0.1903, 0.8505, 0.6066], ["Sr", 0.8693, 0.49, 0.7815], ["Sr", 0.1826, 0.1139, 0.8645], ["Sr", 0.0266, 0.6475, 0.6371], ["Be", 0.8389, 0.849, 0.6193], ["O", 0.0987, 0.135, 0.6957], ["O", 0.8299, 0.9731, 0.919], ["O", 0.0969, 0.211, 0.8984], ["O", 0.86, 0.1888, 0.6059], ["O", 0.8975, 0.9443, 0.872], ["O", 0.2457, 0.9619, 0.7823], ["Be", 0.4653, 0.3928, 0.7776], ["O", 0.5211, 0.4485, 0.8993], ["Be", 0.9916, 0.3419, 0.6194], ["Sr", 0.6262, 0.5117, 0.6353], ["O", 0.8354, 0.8648, 0.6535], ["O", 0.9103, 0.6293, 0.8244], ["O", 0.2074, 0.5567, 0.9183], ["O", 0.4334, 0.7228, 0.7391], ["O", 0.3871, 0.5455, 0.6512], ["Be", 0.8892, 0.7459, 0.8096], ["Sr", 0.3104, 0.4837, 0.8803], ["O", 0.8256, 0.5339, 0.7184], ["O", 0.2957, 0.0088, 0.9198], ["Sr", 0.0953, 0.0873, 0.7772], ["Be", 0.8391, 0.7728, 0.6796], ["Sr", 0.2198, 0.5068, 0.7659], ["Sr", 0.4081, 0.857, 0.7765], ["O", 0.6952, 0.7633, 0.6964], ["O", 0.3312, 0.1163, 0.677], ["Be", 0.3308, 0.0019, 0.6093], ["O", 0.3223, 0.142, 0.607], ["O", 0.8544, 0.673, 0.9661], ["Be", 0.9087, 0.9345, 0.8393], ["O", 0.6642, 0.2928, 0.8364], ["O", 0.4557, 0.4868, 0.6037], ["Be", 0.9258, 0.093, 0.8911], ["Sr", 0.0178, 0.8462, 0.9341], ["O", 0.8051, 0.136, 0.966], ["O", 0.3667, 0.4434, 0.7914], ["O", 0.9974, 0.4793, 0.6043], ["O", 0.5081, 0.0214, 0.9645], ["O", 0.4476, 0.0332, 0.7415], ["O", 0.974, 0.8268, 0.7032], ["O", 0.3284, 0.6695, 0.9664], ["Be", 0.3983, 0.9264, 0.8565], ["O", 0.1623, 0.349, 0.608], ["O", 0.6794, 0.8482, 0.9654], ["O", 0.5598, 0.7109, 0.8859], ["O", 0.9603, 0.7926, 0.7799], ["Sr", 0.6522, 0.974, 0.7226], ["O", 0.4768, 0.9565, 0.8854], ["Be", 0.4605, 0.2654, 0.6838], ["Sr", 0.6478, 0.5116, 0.8371], ["Sr", 0.3084, 0.2952, 0.9344], ["Sr", 0.2752, 0.8982, 0.703], ["O", 0.2002, 0.863, 0.9663], ["O", 0.6643, 0.3455, 0.6078], ["Sr", 0.6896, 0.4822, 0.9384], ["Sr", 0.7793, 0.7239, 0.7428], ["Sr", 0.1525, 0.6829, 0.8335], ["O", 0.4361, 0.8908, 0.8288], ["O", 0.7903, 0.2327, 0.7367], ["Be", 0.33, 0.0103, 0.9523], ["Sr", 0.4926, 0.8, 0.9292], ["Sr", 0.9716, 0.4019, 0.6972], ["O", 0.1438, 0.6806, 0.7821], ["O", 0.6264, 0.343, 0.6791], ["O", 0.5, 0.483, 0.9652], ["O", 0.9592, 0.3444, 0.6514], ["O", 0.7921, 0.7988, 0.8242], ["O", 0.2113, 0.4771, 0.8337], ["O", 0.4052, 0.328, 0.7071], ["O", 0.8413, 0.1661, 0.8774], ["O", 0.022, 0.0756, 0.8257], ["O", 0.2053, 0.0475, 0.7306], ["Be", 0.3346, 0.9611, 0.8938], ["O", 0.0317, 0.5131, 0.9642], ["Be", 0.9572, 0.6706, 0.6981], ["Sr", 0.43, 0.5663, 0.6991], ["O", 0.3632, 0.3319, 0.8406], ["Be", 0.6178, 0.613, 0.8966], ["Be", 0.027, 0.1642, 0.7206], ["O", 0.7813, 0.6968, 0.9051], ["Be", 0.7457, 0.4901, 0.6897], ["O", 0.9292, 0.0147, 0.7356], ["Be", 0.1139, 0.809, 0.7798], ["Be", 0.9263, 0.2696, 0.753], ["Be", 0.1885, 0.5781, 0.9492], ["Be", 0.8075, 0.8494, 0.898], ["Sr", 0.5988, 0.2973, 0.7358], ["O", 0.8309, 0.6211, 0.6708], ["O", 0.3149, 0.6367, 0.6053], ["Be", 0.3102, 0.415, 0.8215], ["O", 0.8376, 0.6915, 0.6077], ["Sr", 0.4368, 0.1556, 0.8147], ["Sr", 0.135, 0.1504, 0.6415], ["O", 0.983, 0.9835, 0.6066], ["Sr", 0.9758, 0.3113, 0.9296], ["Sr", 0.9601, 0.2696, 0.8319], ["Sr", 0.6569, 0.2232, 0.8841], ["Be", 0.3292, 0.5038, 0.6196], ["Be", 0.3271, 0.0696, 0.7548], ["O", 0.0922, 0.66, 0.6897], ["Sr", 0.6976, 0.1904, 0.6403], ["Be", 0.7259, 0.8802, 0.6727], ["O", 0.4804, 0.0024, 0.6075], ["O", 0.3943, 0.2295, 0.7697], ["Be", 0.6677, 0.1454, 0.954], ["O", 0.3457, 0.152, 0.9669], ["O", 0.705, 0.2637, 0.9335], ["O", 0.6871, 0.8325, 0.6064], ["O", 0.2604, 0.9322, 0.8636], ["Sr", 0.6451, 0.9026, 0.8543], ["Be", 0.8259, 0.9747, 0.9522], ["Sr", 0.4923, 0.8036, 0.6339], ["Be", 0.2611, 0.1686, 0.7036], ["O", 0.1583, 0.3326, 0.965], ["O", 0.644, 0.964, 0.6726], ["O", 0.9637, 0.3206, 0.7832], ["Be", 0.0429, 0.9835, 0.7156]]}, "definitions": "The barrier for holes is the channel's valence edge less the insulator's, and that for electrons is the insulator's conduction edge less the channel's. By our own rule, the glass's valence edge passes over one filled level for every 20 anions, which in oxides usually puts it 0.2 to 0.7 eV under the highest, and with nitrogen can put it further. Its conduction edge passes over up to as many empty levels that are spread over fewer than ten atoms.", "run_times": ["r²SCAN and HSE06 on the channel's crystal (8 atoms): 8 s on 16 vCPUs (Intel Xeon).", "melt, quench and vibrations of the glass with PET-MAD, 6 runs (120 atoms): 1,583 to 2,752 s each on 4 vCPUs (AMD EPYC, Intel Xeon).", "r²SCAN relaxation of the glass in the DFT code, 6 runs (120 atoms): 134 to 917 s each on 16 vCPUs (Intel Xeon).", "levels of the glass in the DFT code, once with HSE06 and twice with dielectric-dependent PBE0, 6 runs (120 atoms): 312 to 503 s each on 16 vCPUs (Intel Xeon).", "melt and quench of the insulator on the channel with PET-MAD, 10 runs (292 atoms): 798 to 3,548 s each on 16 vCPUs (AMD EPYC, Intel Xeon).", "r²SCAN relaxation of the stack in the DFT code, 10 runs (388 atoms): 260 to 775 s each on 16 vCPUs (Intel Xeon)."]}